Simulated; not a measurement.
{"formula": "C14H24FeKN8", "space_group": "I4/m", "property": "relaxed structure and formation energy", "method": {"name": "r²SCAN+rVV10", "program": "dft", "known_error": "On molecular and organic crystals with hydrogen in our tests, none with a Hubbard U, it put 14 formation energies 0.1 eV per atom below their measured enthalpies, and made volumes 5% too small, on average. Its competing phases and elements may have used any of our builds. Put on one zero, their energies agreed within 0.13 meV per atom in nine of ten, but about one magnetic run in fifty ended in another state."}, "notes": ["The hull is built from a list of measured and predicted phases of these elements, in the same method. Most of those were relaxed by a learned potential and then loosely by DFT, which in a few left the potential's cell as it was.", "In our tests the cohesive energies of 22 transition metals missed by 0.4 eV per atom on average, and a compound carries its elements' errors in proportion.", "The formation energy leaves out zero-point energy, which matters with so much hydrogen.", "An organic compound can lie far above the hull and still keep, since its bonds change only over high barriers.", "The groups are judged by their atoms' distances, and leave out bonds to metals.", "A label such as C1 counts that element's sites, in the structure's order.", "Our list of phases has no other structure of this formula, so none was compared.", "Without a U, the gap in r²SCAN+rVV10 of a compound with moments on an open d shell can be several times too narrow.", "r²SCAN+rVV10 can choose the wrong magnetic order, or give one to a crystal that really has none."], "caution": "Some of these results are doubtful; see the notes after them.", "values": {"formation_energy_eV_per_atom": -0.077, "energy_above_hull_meV_per_atom": 189, "cohesive_energy_eV_per_atom": 4.41, "band_gap_eV": 0.95, "gap_is_direct": true, "least_direct_gap_eV": 0.95, "density_g_per_cm3": 1.48, "volume_Å3_per_atom": 9.33, "magnetic_order": "ferromagnetic", "kind_of_order_is_decided_in_this_method": false, "net_moment_μB_per_formula_unit": 1.0, "covalent_groups_of_non_metals_per_formula_unit": {"CN": 6, "C4H12N": 2}, "dimensions_of_bonding": 3, "is_polar": false, "nearest_neighbours_Å": {"C–H": 1.08, "C–N": 1.17, "Fe–C": 1.93, "K–N": 2.89}, "neighbours": {"K": "6 N (2 at 2.89 and 4 at 3.09 Å) [KN₆ octahedron]", "Fe": "6 C at 1.93 Å [FeC₆ octahedron]", "C1 and C2": "1 N at 1.17 Å and 1 Fe at 1.93 Å (N–C–Fe 178 to 180°)", "C3": "3 H (1 at 1.08 and 2 at 1.09 Å) and 1 N at 1.49 Å", "N1": "4 C at 1.49 Å", "N2 and N3": "1 C at 1.17 Å and 1 K at 2.89 to 3.09 Å", "H1, H2 and H3": "1 C at 1.08 to 1.09 Å"}, "lowest_mixture_of_other_formulas": [{"formula": "NH3", "space_group": "P2_13", "share_of_atoms": 0.573, "formation_energy_eV_per_atom": -0.365, "structure_is_from": "the Materials Project"}, {"formula": "C", "share_of_atoms": 0.264}, {"formula": "CH4", "space_group": "I-43m", "share_of_atoms": 0.088, "formation_energy_eV_per_atom": -0.258, "structure_is_from": "the Materials Project"}, {"formula": "K2CN2", "space_group": "C2/m", "share_of_atoms": 0.052, "formation_energy_eV_per_atom": -0.634, "structure_is_from": "the Materials Project"}, {"formula": "Fe8N", "space_group": "I4/mmm", "share_of_atoms": 0.023, "formation_energy_eV_per_atom": -0.074, "structure_is_from": "the Materials Project"}], "energy_above_that_mixture_meV_per_atom": 189}, "measured": ["Measured at 298 K: a = 8.843 Å and c = 12.150 Å (Xu et al., Dalton Trans., 2015; COD 7036894). The relaxed volume is 5.7% smaller. In the measured cell, the relaxed fractional coordinates put every atom but H within 0.08 Å of its measured place, and every H within 0.19 Å. A measured place of H is often rough, above all where it was found with X-rays, which hardly see H and put it too near the atom that it is bonded to.", "Measured: volume 9.90 Å³/atom (298 K, diffraction)."], "structure": {"cell": {"a": 8.65, "c": 11.975}, "sites": [["K", "2a", 0, 0, 0], ["Fe", "2b", 0, 0, 0.5], ["C", "4e", 0, 0, 0.3386], ["C", "8h", 0.3206, 0.3683, 0], ["C", "16i", 0.0818, 0.614, 0.1779], ["N", "4d", 0, 0.5, 0.25], ["N", "4e", 0, 0, 0.2413], ["N", "8h", 0.214, 0.2855, 0], ["H", "16i", -0.0028, 0.6682, 0.1232], ["H", "16i", 0.0523, 0.3324, 0.3707], ["H", "16i", 0.1358, 0.7, 0.2314]], "relaxed_in": "r²SCAN+rVV10", "before_relaxation": {"source": "a measured one from the Crystallography Open Database", "space_group": "I4/m", "cell": {"a": 8.843, "c": 12.15}, "sites": [["K", "2a", 0, 0, 0], ["Fe", "2b", 0, 0, 0.5], ["C", "4e", 0, 0, 0.3391], ["C", "8h", 0.3247, 0.3644, 0], ["C", "16i", 0.0775, 0.6122, 0.1799], ["N", "4d", 0, 0.5, 0.25], ["N", "4e", 0, 0, 0.2445], ["N", "8h", 0.2228, 0.2837, 0], ["H", "16i", 0.0046, 0.6628, 0.1344], ["H", "16i", 0.0618, 0.3497, 0.3658], ["H", "16i", 0.1281, 0.6849, 0.2256]]}}, "notes_on_the_results": {"notes": ["DFT reaches this structure both by itself and after a learned potential has taken the relaxation's first steps. No distortion of lower symmetry was looked for, except any that an order of spins or orbitals brings, so the crystal may be unstable against one.", "Its volume ends 6% smaller than in the measured structure from which it began.", "The formation energy is relative to bcc K, ferromagnetic bcc Fe, graphite, N₂ molecules and H₂ molecules.", "The relaxed crystal is itself among the listed phases, one from the Materials Project, and the Materials Project or the COD lists a sample in its space group.", "The magnetic order is undecided, since the lowest states are too close to rank with confidence. The spins lie 8.6 Å or more apart and hardly couple, so they would be paramagnetic at all but the lowest temperatures.", "A distortion to a lower symmetry shifts atoms by up to 0.05 Å, which is averaged out in the structure that is given.", "The band gap is direct, at Γ. Both edges of the gap belong to the minority spin. The conduction bands are as low at the zone-boundary point k = (0.5, 0.5, 0), to within 0.01 eV. Here k is in the reciprocal axes of the conventional cell."]}, "run_times": {"relaxation_and_ground_state": ["The learned potential PET-OMat, first guess at the structure, which DFT may not use (48 atoms): 18 s on 4 vCPUs (AMD EPYC).", "r²SCAN+rVV10 single point, 9 runs (spin-polarised): from 23 s (48 atoms, 3×3×3 k-mesh) to 88 s (48 atoms, 128 k-points, light settings) on 16 vCPUs, summing to 6.4 min.", "r²SCAN+rVV10 relaxation, 3 runs (48 atoms, spin-polarised): from 64 s (192 k-points, 2 steps) to 3.6 min (108 k-points, 11 steps) on 16 vCPUs (AMD EPYC), summing to 6.6 min.", "r²SCAN+rVV10 single point, 15 runs: from 9 s (48 atoms, 5×5×5 k-mesh, light settings) to 1.8 min (96 atoms, 64 k-points, spin-polarised, light settings) on 16 vCPUs (AMD EPYC), summing to 7.3 min.", "r²SCAN+rVV10 relaxation, 3 runs (spin-polarised): from 59 s (96 atoms, 48 k-points, 2 steps) to 3.1 min (96 atoms, 30 k-points, 10 steps) on 16 vCPUs (AMD EPYC), summing to 5.2 min.", "r²SCAN+rVV10 single point with band energies, 2 runs (48 atoms, 96 k-points, spin-polarised): 40 s (bands at 43 k-points) and 56 s (bands at 120 k-points) on 16 vCPUs (AMD EPYC).", "Together these used 7.3 vCPU-hours."]}}